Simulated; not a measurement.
{"formula": "BaAg4Sb2", "space_group": "P4_2/mnm", "property": "optical response and colour of a metal", "method": {"name": "r²SCAN", "program": "dft", "known_error": "In our tests on 21 metals, its reflectance near 633 nm missed the measured one by 4 percentage points in the median, but by 19 to 28 in copper, TiN and AuAl₂, and in an earlier test by 38 in VN."}, "notes": ["The spectrum is that of independent particles, without local fields or spin–orbit coupling. The free electrons' damping isn't calculated, but taken as 0.1 eV. The transitions between bands are smeared by 0.1 eV, and their lifetimes, which would smooth peaks and dips, are left out.", "A reflectance is a flat surface's at normal incidence, and the colour is that of its mirror reflection in daylight. They and ε are means over polarisations. The film is free-standing and has that mean ε, and the sunlight is AM1.5G. The sphere is far smaller than the wavelength, and a value for a range is a mean over photon energy.", "r²SCAN puts the filled d bands of Ag too high, so any transitions from them begin too low, in a true metal by some tenths of an eV.", "The lowest plasmon is taken as the first energy at which ε₁ rises through zero with an ε₂ under 2, or under 5 if that zero is sharp. The strongest peak of energy loss can lie far higher. Over 8 eV ε₁ often grazes zero, so the plasmon can be many eV wide, and another zero could have counted. Its energy hasn't been tested against measurement."], "structure": {"cell": {"a": 8.629, "c": 4.571}, "sites": [["Ba", "2a", 0, 0, 0], ["Ag", "8i", 0.1508, 0.5861, 0], ["Sb", "4f", 0.2815, 0.2815, 0]], "relaxed_in": "r²SCAN", "starting_structure": "a calculated one from the Alexandria database"}, "values": {"unscreened_plasma_energy_of_free_electrons_eV": 2.8, "least_unscreened_plasma_energy_over_polarisations_eV": 2.36, "polarisation_of_plasmon_and_onset": "along c", "lowest_plasmon_eV": 11.23, "interband_onset_eV": null, "reflectance_percent": {"450 nm": 49, "550 nm": 50, "633 nm": 52, "650 nm": 52}, "permittivity_at_633_nm": {"ε1": 6.8, "ε2": 22}, "interband_ε2": {"0.5 eV": 8.2, "0.75 eV": 14, "1 eV": 17, "1.25 eV": 12, "1.5 eV": 14, "2 eV": 21, "3 eV": 13, "5 eV": 5.9}, "colour_CIELAB": {"L*": 76, "a*": 1, "b*": 2, "C*": 3}, "sunlight_absorbed_by_an_opaque_piece_percent": 52, "daylight_through_a_10_nm_film_percent": 24, "width_of_hyperbolic_range_eV": 0.0, "absorption_of_a_small_sphere_in_water_um2_per_um3": {"400 to 700 nm": 15, "700 to 1350 nm": 4.9}, "mean_interband_ε2_from_800_to_2500_nm": 13}, "ground_state": {"method": "r²SCAN", "program": "dft", "energy_above_hull_meV_per_atom": 46, "magnetic_order": "none"}, "notes_on_the_results": {"notes": ["The free electrons' plasma energy is 2.80 eV (2.4 across c and 3.5 along c). The plasmon is given for light polarised along c, where the crystal conducts best. That polarisation's ε₁ first rises through zero at 0.75 eV, but with an ε₂ of 18 that is too damped to count as a plasmon. The lowest zero that is sharp, or has little loss, is the plasmon at 11.23 eV.", "Up to 8 eV, the mean ε₂ of the transitions between bands has local peaks of 21 at 0.9 eV and 22 at 1.9 eV. For light polarised along c, the ε₂ of the transitions between bands is already over 1 at 0.3 eV, the lowest energy that is looked at, so no onset is given. A clear window, in which it stays under 1 just above the plasmon, is looked for only where the plasmon lies under 5 eV.", "At 633 nm, depending on the polarisation, it reflects 50% across c and 55% along c, a contrast of 4 points by the unrounded values.", "The absorption of a small sphere of it in water has no strong, clear peak between 0.5 and 5 eV, but rises to 72 μm² per μm³ by 5 eV. The sphere's plasmon needs ε₁ near −3.5 and a small ε₂.", "From 0.87 eV to 1.13 eV, ε₁ is negative for one polarisation and positive for another, and that is the widest of several such stretches. But to count as hyperbolic it has to be larger in size than ε₂ in both, and no such range is 0.05 eV wide. Within that stretch it comes nearest at 1.00 eV, where ε is 9.8 + 18i across c and −4.3 + 16i along c.", "The remaining notes are on the crystal's structure and ground state.", "Another structure of this formula, one built by analogy with a form of SrAg₄Sb₂, in space group R-3m, lies 23 meV per atom below the crystal."]}, "run_times": {"this_property": ["r²SCAN single point with independent-particle optics (14 atoms, 180 k-points, 45-point k-mesh for the optics, 222 bands, k·p interpolation between the k-points): 2.2 min on 4 vCPUs (Intel Xeon)."]}}